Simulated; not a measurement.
{"formula": "Ti2Cr4Ge3C3", "space_group": "C2/c", "property": "magnetic ground state among collinear orders", "method": {"name": "r²SCAN", "program": "dft", "known_error": "On metals of V to Ni other than oxides and halides in our tests, it told rightly whether a magnet has a net moment or is an antiferromagnet in 82 of 96, made strong magnets' net moments 14% too large on average, and gave moments to 13 of 22 that have no magnetic order. Its competing phases and elements may have used any of our builds. Put on one zero, their energies agreed within 0.13 meV per atom in nine of ten, but about one magnetic run in fifty ended in another state."}, "notes": ["The moments are spins alone, and a site's is that within a sphere whose radius is about 0.4 of its atom's shortest bond.", "A label such as Cr1 counts that element's sites, in the structure's order.", "r²SCAN puts the magnetic metals Cr, Fe and Co too low in energy beside many of their compounds, so one that has been made can seem unstable, most of all where that element is among its competing phases.", "Plain r²SCAN's moments in the antiferromagnetic metals that we tested were about right where the measured ones are large, but 1 to 2 μB too high where those are about 2 μB or less. Plain r²SCAN also gives moments, small or large, to many metals that have no magnetic order."], "caution": "Some of these results are doubtful; see the notes after them.", "values": {"magnetic_order": "antiferromagnetic", "kind_of_order_is_decided_in_this_method": true, "net_moment_μB_per_formula_unit": 0.0, "site_moments_μB": {"Cr1": [1.64, -1.64], "Cr2": [1.64, -1.64], "Ge1": [0.06, -0.06], "Ge2": [0.06, -0.06]}, "list_of_orders": [{"order": "the ground state's order (spins opposed in all of the Cr1–Cr2 pairs at 2.64 Å, all of the Cr2–Cr2 pairs at 2.64 Å, all of the Cr1–Cr1 pairs at 2.64 Å and none of the Cr1–Cr2 pairs at 4.05 Å)", "energy_meV_per_magnetic_atom": -90}, {"order": "spins opposed in all of the Cr1–Cr2 pairs at 2.64 Å, all of the Cr2–Cr2 pairs at 2.64 Å, all of the Cr1–Cr1 pairs at 2.64 Å and all of the Cr1–Cr2 pairs at 4.05 Å", "energy_meV_per_magnetic_atom": -48}, {"order": "spins opposed in half of the Cr1–Cr2 pairs at 2.64 Å, half of the Cr2–Cr2 pairs at 2.64 Å, half of the Cr1–Cr1 pairs at 2.64 Å and half of the Cr1–Cr2 pairs at 4.05 Å", "energy_meV_per_magnetic_atom": -24}, {"order": "parallel spins (1.1 μB on Cr)", "energy_meV_per_magnetic_atom": 0}]}, "structure": {"cell": {"a": 9.062, "b": 5.23, "c": 12.547, "beta": 103.98}, "sites": [["Ti", "8f", 0.0503, 0.0828, 0.9026], ["Cr", "8f", 0.1116, 0.4155, 0.0845], ["Cr", "8f", 0.2226, 0.417, 0.4154], ["Ge", "4e", 0, 0.5519, 0.25], ["Ge", "8f", 0.1824, 0.099, 0.2496], ["C", "4c", 0.25, 0.25, 0], ["C", "8f", 0.0839, 0.2517, 0.4999]], "relaxed_in": "r²SCAN", "starting_structure": "a calculated one from the Open Quantum Materials Database"}, "ground_state": {"method": "r²SCAN", "program": "dft", "energy_above_hull_meV_per_atom": 4}, "notes_on_the_results": {"notes": ["By their coarse meshes of k-points, the list's energies can be several meV off.", "Spins are opposed in all of the Cr1–Cr1 pairs at 2.70 Å and in all of the Cr2–Cr2 pairs at 2.70 Å. The spins form (001) layers 2.1 to 4.0 Å apart, two up and two down.", "This is the lowest state found from 58 collinear starts. The list's distances and energies, per Cr, are from rougher runs with fewer k-points, on the structure relaxed from parallel spins. With the two compared states relaxed and with the full k-points, this state lies 92 meV per Cr below parallel spins. The list leaves out further states, from −19.3 up."]}}